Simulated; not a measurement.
{"property": "capture of carriers at a defect's level", "host": "4H-SiC", "formula": "SiC", "space_group": "P6_3mc", "defect": "C on a site of Si next to an interstitial C", "symbol": "C_Si–C_i", "level": "(+1/0)", "lies_on": "the quasi-cubic site of Si", "series": ["Capture at the levels of C_Si–C_i in 4H-SiC", "Capture at the (+1/0) level of C_Si in 4H-SiC, alone and with a neighbouring defect", "Capture at the (+1/0) level of C_i in 4H-SiC, alone and with a neighbouring defect"], "method": "Every value is calculated by DFT, and not measured, in our plane-wave PAW DFT code. Each is under its method's name: the screened hybrid HSE06; DD-r²SCAN, which is r²SCAN with a share of 1/ε∞ = 0.151 of unscreened exact exchange; the middle-range hybrid HISS; or plain r²SCAN, whose gap is too narrow. The cell has 160 sites, on r²SCAN's lattice, with a shifted 2×2×2 k-mesh and smooth cutoffs centred on 390 eV (HSE06, DD-r²SCAN, HISS and r²SCAN). Each charge's start came from a search of many sites, shapes and spins in r²SCAN and HSE06, on an earlier build. HSE06 relaxed those starts. To find two states that a downhill path joins, one charge's structure is then given the other charge and relaxed. Each method relaxed both states at those spins, and followed each along the line through the minima, with closed shells kept unpolarised. Lower electronic states were searched for at both minima's structures, and not at the other points. The points take a looser SCF tolerance than the default, which moved a test's energy by under 0.2 meV. Where the carrier leaves its orbital on the defect, the difference of the two curves is extended as a straight line. Levels have Kumagai and Oba's correction (Phys. Rev. B 89, 195205), and count from that method's own band edges. The ions beyond the cell are added, as a second vibration that a point charge displaces, to the relaxation energies, Huang–Rhys factors, light, barriers and cross-sections. Cross-sections follow Alkauskas, Yan and Van de Walle (Phys. Rev. B 90, 075202), on each method's anharmonic curves. All take HSE06's electron–phonon coupling with the bands within 26 meV of the edge, uncorrected for the cell's charge, and a point charge's Sommerfeld factor at HSE06's harmonic mean mass. That analysis is by our own code. There is no spin–orbit coupling, dispersion term, vibrational entropy or narrowing of the gap by vibrations.", "lab_check": {"result": "This kind missed most of the marks that were set before it was compared with measurements. Only its levels passed. The figures are HSE06's, mostly for Si, Ge and GaN, and no gate oxide or silicon nitride was checked.", "levels": "Passed in HSE06 and DD-r²SCAN, and missed in the other two. 55 of 57 were found, and missed by 0.13 eV on average (10% of the gap), and by up to 0.67. DD-r²SCAN's missed by 0.13, HISS's by 0.18 and r²SCAN's by 0.28. Differences within a host missed by 0.14 eV, which is 90% of their mean size, though those over 0.2 eV had the right sign in 93% of pairs. The only three in oxides (Ga₂O₃ and ZnO) were all about 0.4 eV too shallow (34 to 71% of their depth). HSE06's gaps of GaN and AlN are 8% too narrow, and the other hybrids' 5 to 16% too wide. Oxides' gaps may be further off.", "relaxation_energies": "Missed. 20 were too large by 0.17 eV on average (53% of the measured mean), as an offset and not a factor, and the other hybrids' were larger still. In GaN about 0.07 eV of that comes from how the measured ones are defined. Changes within a host were good to 28%, and those over 0.1 eV had the right sign in 96% of pairs. Ten phonon energies were 37% too low, largely as they leave out the ions beyond the cell.", "light": "Missed. All 16 energies were too low, by 0.45 eV on average (17%; DD-r²SCAN's missed by 12% and HISS's by 11%) and by up to 1.3 in ZnO, though changes over 0.2 eV within a host all had the right sign. Ten widths in GaN were within 11% on average, but their order was unreliable.", "cross_sections": "Missed badly. 30 of 44 got a value. The 16 that release under three times their relaxation energy were off by a median factor of 10, and by up to 10⁵. The other 14 were off by a median factor of about 6,000, and by up to 10¹⁰ or more, nearly all too low, as were all 7 at attractive centres.", "barriers": "Missed. The cross-sections' own had a value for only 11, which missed by 0.02 eV on average, or as much as their size. Of the 16 classical barriers on the curves, 8 were under 0.1 eV, and the rest were 0.12 to 2.3 eV. So a high barrier or a small cross-section here doesn't show that the real capture is slow."}, "known_error": "A random sample, of 69 levels of 25 defects, was repeated in HSE06 in a cell about twice as large, at one k-point. In gaps over 2 eV the levels moved by 0.3% of the gap on average, the relaxation energies by 1.5% of their mean and the barriers by 5% of theirs. In narrower gaps those were 1.3%, 7% and 27%, the last mostly in a few cases. Cross-sections typically moved under twofold, but at worst by over 10⁵ (in Ge). By the later, fuller set of those repeats, about one in nine distances between the minima, and one in seven Huang–Rhys factors, moved by 10% or more. Searching 26 crossings in all coordinates changed their barriers by about 20% of their mean, and lowered 5 by over 0.1 eV. In a small cell, VASP's HSE06 repeated 172 sums of the two relaxation energies to 0.3% of their mean in the wider gaps, and to 0.5% in the narrower. In one more it ended in another electronic state, and was 55% higher. A barrier that rests on an extended curve is rough. Searching 61 defects again, with three times the random moves, found a lower state at 7 of their 183 stable charges (4%).", "definitions": "Q is the mass-weighted distance along the straight line from the higher charge's minimum (x = 0) to the lower's (x = 1). A charge's relaxation energy is its energy at the other's structure above its own minimum. Its phonon energy is from the cell's curvature along Q about that minimum, and its Huang–Rhys factor counts the phonons in its relaxation. A barrier on the curves is the least classical energy at which the two states meet, with the carrier at its band's edge. Tunnelling or a crossing off the line can make a real activation energy far lower, and a repulsive centre's field adds to it. Marcus's is (released − λ)²/4λ, for the mean relaxation energy λ, where the two are within twofold. A capture is inverted if it releases more than the final charge's relaxation energy. Light's energies are vertical ones, between the level and that band's edge. They're given where they lie in the gap and both charges keep the carrier on the defect, and don't show that it glows. A width is at half height, for a Gaussian. It takes one vibration along the line for all those in the cell, and so is narrower than they would give wherever soft and stiff ones both take part. A cross-section is for direct capture by many phonons alone, into one final structure, and is the coefficient over √(3kT/m), with the density-of-states mass. It leaves out capture through excited or hydrogen-like states, other vibrations, Auger capture and light, so a real one can be far larger. The carrier is taken to be in its band, though many oxides trap holes by themselves. A host's atom between the sites, with an empty site beside it, has sometimes just swung aside by about 1 Å, with its bonds whole. A small v is a vacancy.", "notes_with_values_in_HSE06_unless_they_name_another_method": ["Some of these results are doubtful; see the notes after them."], "band_gap_eV": {"HSE06": 3.14, "DD-r²SCAN": 3.5, "HISS": 3.68, "r²SCAN": 2.61}, "level_above_valence_band_eV": {"HSE06": 1.65, "DD-r²SCAN": 1.7, "HISS": 1.85, "r²SCAN": 1.25}, "distance_between_the_minima_u½Å": {"HSE06": 0.62, "DD-r²SCAN": 0.64, "HISS": 0.65, "r²SCAN": 0.62}, "longest_move_of_an_atom_Å": {"HSE06": 0.07, "DD-r²SCAN": 0.07, "HISS": 0.07, "r²SCAN": 0.07}, "part_of_each_relaxation_energy_from_ions_beyond_the_cell_eV": 0.09, "states": [{"charge": 1, "net_spin_μB": 1, "structure_in_HSE06": "One C lies 0.73 Å from a 4-fold site of Si, with 3 C at 1.40 to 1.52 Å. One C lies 0.68 Å from a 4-fold site of Si, with 3 C at 1.40 to 1.47 Å. Those two atoms are 1.40 Å apart.", "relaxation_energy_eV": {"HSE06": 0.37, "DD-r²SCAN": 0.39, "HISS": 0.41, "r²SCAN": 0.35}, "phonon_energy_meV": {"HSE06": 78, "DD-r²SCAN": 79, "HISS": 81, "r²SCAN": 77}, "Huang_Rhys_factor": {"HSE06": 4.3, "DD-r²SCAN": 4.5, "HISS": 4.7, "r²SCAN": 4.2}}, {"charge": 0, "net_spin_μB": 0, "structure_in_HSE06": "One C lies 0.70 Å from a 4-fold site of Si, with 3 C at 1.41 to 1.52 Å. One C lies 0.72 Å from a 4-fold site of Si, with 3 C at 1.41 to 1.53 Å. Those two atoms are 1.41 Å apart.", "relaxation_energy_eV": {"HSE06": 0.36, "DD-r²SCAN": 0.38, "HISS": 0.4, "r²SCAN": 0.35}, "phonon_energy_meV": {"HSE06": 77, "DD-r²SCAN": 77, "HISS": 79, "r²SCAN": 76}, "Huang_Rhys_factor": {"HSE06": 4.3, "DD-r²SCAN": 4.5, "HISS": 4.7, "r²SCAN": 4.2}}], "electron_capture": {"reaction": "C_Si–C_i(+1) + e⁻ → C_Si–C_i(0)", "centre": "attractive", "energy_released_eV": {"HSE06": 1.49, "DD-r²SCAN": 1.8, "HISS": 1.83, "r²SCAN": 1.36}, "Marcus's_barrier_eV": {"HSE06": 0.87, "DD-r²SCAN": 1.31, "HISS": 1.26, "r²SCAN": 0.73}, "emitted_light_eV": {"HSE06": 1.13, "DD-r²SCAN": 1.42, "HISS": 1.43, "r²SCAN": 1.01}, "its_width_at_0_K_eV": {"HSE06": 0.42, "DD-r²SCAN": 0.43, "HISS": 0.44, "r²SCAN": 0.41}, "absorbed_light_that_frees_the_carrier_eV": {"HSE06": 1.86, "DD-r²SCAN": 2.18, "HISS": 2.24, "r²SCAN": 1.71}, "doubts_on_the_cross_section": "In HSE06 the capture releases over three times its relaxation energy, where one vibration gives far too little, and other routes usually take over. An attractive centre often captures much faster through its hydrogen-like states.", "direct_multiphonon_cross_section_at_300_K_cm²": {"HSE06": 1.1e-18, "DD-r²SCAN": 1.6e-20, "HISS": 2.5e-20, "r²SCAN": 4.9e-18}, "its_range_among_the_hybrids_in_decades": 1.8, "in_HSE06": {"coupling_eV_per_u½Å": 0.061, "coupling_taken_at": "C_Si–C_i(0)", "Sommerfeld_factor_at_300_K": 9.5, "coefficient_at_300_K_cm³_per_s": 2.2e-11, "cross_section_cm²": {"150 K": 1.7e-18, "450 K": 1.4e-18}, "its_activation_energy_near_300_K_eV": 0.0}}, "hole_capture": {"reaction": "C_Si–C_i(0) + h⁺ → C_Si–C_i(+1)", "centre": "neutral", "energy_released_eV": {"HSE06": 1.65, "DD-r²SCAN": 1.7, "HISS": 1.85, "r²SCAN": 1.25}, "barrier_rests_on_an_extended_curve_in": "HSE06, DD-r²SCAN, HISS and r²SCAN", "Marcus's_barrier_eV": {"HSE06": 1.12, "DD-r²SCAN": 1.14, "HISS": 1.28, "r²SCAN": 0.58}, "emitted_light_eV": {"HSE06": 1.28, "DD-r²SCAN": 1.32, "HISS": 1.44, "r²SCAN": 0.89}, "its_width_at_0_K_eV": {"HSE06": 0.42, "DD-r²SCAN": 0.43, "HISS": 0.45, "r²SCAN": 0.41}, "absorbed_light_that_frees_the_carrier_eV": {"HSE06": 2.01, "DD-r²SCAN": 2.08, "HISS": 2.25, "r²SCAN": 1.6}, "doubts_on_the_cross_section": "In HSE06 the capture releases over three times its relaxation energy, where one vibration gives far too little, and other routes usually take over.", "direct_multiphonon_cross_section_at_300_K_cm²": {"HSE06": 7.5e-22, "DD-r²SCAN": 4.7e-22, "HISS": 1.2e-22, "r²SCAN": 1.2e-19}, "its_range_among_the_hybrids_in_decades": 0.8, "in_HSE06": {"coupling_eV_per_u½Å": 0.0077, "coupling_taken_at": "C_Si–C_i(+1)", "Sommerfeld_factor_at_300_K": 1.0, "coefficient_at_300_K_cm³_per_s": 6.9e-15, "cross_section_cm²": {"150 K": 7.1e-22, "450 K": 1.4e-21}, "its_activation_energy_near_300_K_eV": 0.02}}, "agreement_between_methods": {"the_level_lies": {"in the gap's upper half": "HSE06 and HISS", "in the gap's lower half": "DD-r²SCAN and r²SCAN"}, "the_lower_barrier_on_the_curves_is": {"the electron's": "HSE06", "the hole's": "DD-r²SCAN, HISS and r²SCAN"}, "the_electron's_capture_is": {"inverted": "HSE06, DD-r²SCAN, HISS and r²SCAN"}, "the_hole's_capture_is": {"inverted": "HSE06, DD-r²SCAN, HISS and r²SCAN"}, "range_of_λ_among_the_hybrids_as_percent_of_its_mean": 10}, "atoms_in_HSE06": {"orbital_that_takes_the_carrier": "By Löwdin's projections at x = 0.5 and one k-point, which can make like atoms differ, it has 51% on C2 (mostly p), and 3% on the half of the atoms that is furthest from the defect.", "bonds_and_near_distances_that_change_most_Å_from_+1_to_0": ["C4–C2 1.473 → 1.527", "C3–Si3 2.020 → 1.970", "C4–Si2 1.917 → 1.869", "C4–Si1 1.917 → 1.869", "C3–C2 1.470 → 1.517", "Si4–C4 2.039 → 1.994"], "columns": "atom | place at x = 0, in Å from the defect's middle | move to x = 1, in Å | moments at x = 0 and 1, in μB | Bader charges likewise", "nearest_atoms": ["C1 | -0.52 -0.30 -0.37 | 0.03 0.02 0.01 | 0.45 0.41 | -0.08 -0.10", "C2 | 0.52 0.30 0.37 | 0.03 0.02 0.03 | 0.04 -0.40 | -0.04 -0.12", "C3 | 0.24 0.14 1.80 | -0.01 0.00 0.07 | 0.04 -0.01 | -1.86 -2.05", "C4 | 1.57 0.91 -0.46 | 0.05 0.03 -0.02 | 0.02 -0.03 | -1.84 -2.03", "C5 | -1.52 0.77 -0.75 | -0.01 -0.01 -0.01 | 0.05 0.01 | -1.97 -2.04", "C6 | -0.09 -1.70 -0.75 | -0.01 0.00 -0.01 | 0.05 0.01 | -1.97 -2.04", "Si1 | 3.20 0.02 0.02 | -0.02 0.01 -0.02 | 0.01 -0.03 | 2.86 2.87", "Si2 | 1.62 2.76 0.02 | 0.00 -0.02 -0.02 | 0.01 -0.03 | 2.86 2.87", "Si3 | -1.43 -0.83 2.39 | 0.02 0.01 0.00 | 0.02 0.01 | 2.78 2.79", "Si4 | 1.54 0.89 -2.50 | 0.01 0.01 0.02 | 0.00 -0.01 | 2.78 2.79"]}, "curves_in_HSE06": {"columns": "x | Q in u½Å | the cell's energy in eV above its own minimum, of C_Si–C_i(+1) | of C_Si–C_i(0). Brackets mark a point that the curve leaves out, as one charge's electrons are changing their state there or before it, and a dash one that wasn't obtained.", "points": ["-2.96 | -1.85 | 2.606 | (3.860)", "-2.19 | -1.36 | 1.405 | 2.730", "-1.44 | -0.90 | 0.604 | 1.617", "-0.70 | -0.44 | 0.142 | 0.790", "0.00 | 0.00 | 0.000 | 0.273", "0.25 | 0.16 | 0.018 | 0.153", "0.50 | 0.31 | 0.071 | 0.068", "0.75 | 0.47 | 0.159 | 0.017", "1.00 | 0.62 | 0.281 | 0.000", "1.72 | 1.07 | (0.646) | 0.140", "2.48 | 1.55 | (1.251) | 0.600", "3.26 | 2.03 | (2.209) | 1.400", "4.08 | 2.55 | (3.582) | 2.599"]}, "host_crystal": {"primitive_cell_Å": ["3.0779 0.0000 0.0000", "-1.5390 2.6655 0.0000", "0.0000 0.0000 10.0772"], "supercell_matrix": [[0, 4, 0], [2, -1, -1], [-5, -2, 0]], "nearest_image_Å": 12.3, "means_over_directions_in_r²SCAN": {"optical_permittivity": 6.64, "static_permittivity": 10.0, "mean_longitudinal_optical_phonon_meV": 121}, "masses_of_one_band_and_valley_in_HSE06": {"electron": {"density_of_states": 0.35, "harmonic_mean": 0.34}, "hole": {"density_of_states": 1.6, "harmonic_mean": 0.68}}}, "notes_on_the_results": {"notes_with_values_in_HSE06_unless_they_name_another_method": ["This C_Si–C_i(0) lies 0.03 eV above the lowest that was found at that charge. The level between the two charges' lowest states is at 1.62 eV from the valence band's edge.", "In the search for starts C_Si–C_i(0) had another spin within 0.1 eV, so its spin is undecided.", "In r²SCAN the search's lowest C_Si–C_i(0) had a net spin of 2 μB, but that method's values here are at HSE06's spin.", "C_Si–C_i(0) has opposed moments, and may be a broken-symmetry stand-in for its true spin state.", "In HSE06 C_Si–C_i(+1) changes its electronic state on the way to the valence band, probably as its remaining electron hops to the carrier's atom. Its curve is extended from before that change."]}, "run_times": ["HSE06 relaxation and search for lower electronic states in our DFT code, 3 runs (161 atoms): 21 to 22 s each on one H100.", "HSE06 in our DFT code: both charges' relaxations, the points of both curves, and the searches for lower electronic states (161 atoms): 204 s on one H100.", "HSE06 relaxation of the perfect supercell, and band edges in the primitive cell, in our DFT code (160 atoms): 12 s on one H200.", "HSE06 electron–phonon couplings with the band edges in our DFT code (161 atoms): 113 s on one H100.", "DD-r²SCAN in our DFT code: both charges' relaxations, the points of both curves, and the searches for lower electronic states (161 atoms): 297 s on one H100.", "DD-r²SCAN relaxation of the perfect supercell, and band edges in the primitive cell, in our DFT code (160 atoms): 15 s on one H100.", "HISS in our DFT code: both charges' relaxations, the points of both curves, and the searches for lower electronic states (161 atoms): 244 s on one H100.", "HISS relaxation of the perfect supercell, and band edges in the primitive cell, in our DFT code (160 atoms): 33 s on one H200.", "r²SCAN in our DFT code: both charges' relaxations, the points of both curves, and the searches for lower electronic states (161 atoms): 1,132 s on 32 vCPUs (Intel Xeon 6975P-C).", "r²SCAN relaxation of the perfect supercell, and band edges in the primitive cell, in our DFT code (160 atoms): 17 s on 32 vCPUs (AMD EPYC)."]}